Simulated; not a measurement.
{"series": "The ions of WOₙCl, in the gas", "what_changes": "the number of O ligands, n", "about": "These values are gathered from the members' own records, and the series may have further members that aren't given here. A pair of members is compared in the methods that have both. The methods disagree on it if two put it in opposite orders, each by more than any stated margin, and it's otherwise too close to tell if one is within that margin. Signs are counted likewise. A percentage is null where the mean size is within the margin. Agreement between methods doesn't show that they're right.", "quantities": [{"quantity": "the vertical ionisation energy, in eV", "methods_and_checks": ["Single points in PySCF, in a triple-zeta basis with diffuse functions (quadruple zeta for CCSD(T)), on ωB97X-D3(BJ) structures, with a shared spin–orbit shift and, unless the value is vertical, zero-point energy. A member may never have been made. The check that follows covers only the members that are marked as within it. On 24 measured vertical ionisation energies of transition metals' compounds (d⁰ and d¹⁰ halides and oxides, metallocenes and two carbonyls), ωB97M-V is off by a mean of 0.22 eV (2.3%), which passes the limit of 5% that was set beforehand, as do its trends."], "members": [{"member": "WCl", "note": "The spin–orbit shift, which is only rough for a transition metal's ions, is 0.10 eV for this value.", "ωB97M-V": 8.08, "PBE0-D3(BJ)": 8.16, "r²SCAN-D4": 8.16, "B2GP-PLYP-D3(BJ)": 8.02, "CCSD(T)": 8.07}, {"member": "WOCl", "ωB97M-V": 9.11, "PBE0-D3(BJ)": 9.18, "r²SCAN-D4": 9.15, "B2GP-PLYP-D3(BJ)": 9.01, "CCSD(T)": 9.09}, {"member": "WO2Cl", "ωB97M-V": 10.11, "PBE0-D3(BJ)": 10.09, "r²SCAN-D4": 10.03, "B2GP-PLYP-D3(BJ)": 9.8, "CCSD(T)": 9.92}], "agreement": {"margin": 0.05, "all methods": {"on_each_member's_sign": {"agree": 3, "disagree": 0}, "on_each_pair's_order": {"agree": 3, "disagree": 0}}, "PBE0-D3(BJ) against ωB97M-V": {"on_each_member's_sign": {"agree": 3, "disagree": 0}, "on_each_pair's_order": {"agree": 3, "disagree": 0}, "mean_difference": 0.0433, "mean_absolute_difference_as_percent_of_the_mean_size": 0.6, "mean_absolute_difference_in_changes_between_members_as_percent_of_their_mean_size": 4.9}, "r²SCAN-D4 against ωB97M-V": {"on_each_member's_sign": {"agree": 3, "disagree": 0}, "on_each_pair's_order": {"agree": 3, "disagree": 0}, "mean_difference": 0.0133, "mean_absolute_difference_as_percent_of_the_mean_size": 0.7, "mean_absolute_difference_in_changes_between_members_as_percent_of_their_mean_size": 7.9}, "B2GP-PLYP-D3(BJ) against ωB97M-V": {"on_each_member's_sign": {"agree": 3, "disagree": 0}, "on_each_pair's_order": {"agree": 3, "disagree": 0}, "mean_difference": -0.157, "mean_absolute_difference_as_percent_of_the_mean_size": 1.7, "mean_absolute_difference_in_changes_between_members_as_percent_of_their_mean_size": 12.3}, "CCSD(T) against ωB97M-V": {"on_each_member's_sign": {"agree": 3, "disagree": 0}, "on_each_pair's_order": {"agree": 3, "disagree": 0}, "mean_difference": -0.0733, "mean_absolute_difference_as_percent_of_the_mean_size": 0.8, "mean_absolute_difference_in_changes_between_members_as_percent_of_their_mean_size": 8.9}}}, {"quantity": "the adiabatic ionisation energy, in eV", "methods_and_checks": ["Single points in PySCF, in a triple-zeta basis with diffuse functions (quadruple zeta for CCSD(T)), on ωB97X-D3(BJ) structures, with a shared spin–orbit shift and, unless the value is vertical, zero-point energy. A member may never have been made. Each ion has the lowest form that any start reached. Other isomers weren't searched for, and may lie lower. The check that follows covers only the members that are marked as within it. On 23 measured adiabatic ionisation energies of transition metals' compounds (small oxides, carbonyls, Cp compounds and three monofluorides), ωB97M-V is off by a mean of 0.22 eV (2.9%), which passes the limit of 5% that was set beforehand, as do its trends."], "members": [{"member": "WCl", "note": "The spin–orbit shift, which is only rough for a transition metal's ions, is 0.11 eV for this value.", "ωB97M-V": 7.91, "PBE0-D3(BJ)": 7.97, "r²SCAN-D4": 7.98, "B2GP-PLYP-D3(BJ)": 7.84, "CCSD(T)": 7.91}, {"member": "WOCl", "ωB97M-V": 8.53, "PBE0-D3(BJ)": 8.53, "r²SCAN-D4": 8.47, "B2GP-PLYP-D3(BJ)": 8.39, "CCSD(T)": 8.52}, {"member": "WO2Cl", "ωB97M-V": 9.59, "PBE0-D3(BJ)": 9.48, "r²SCAN-D4": 9.42, "B2GP-PLYP-D3(BJ)": 9.27, "CCSD(T)": 9.43}], "agreement": {"margin": 0.05, "all methods": {"on_each_member's_sign": {"agree": 3, "disagree": 0}, "on_each_pair's_order": {"agree": 3, "disagree": 0}}, "PBE0-D3(BJ) against ωB97M-V": {"on_each_member's_sign": {"agree": 3, "disagree": 0}, "on_each_pair's_order": {"agree": 3, "disagree": 0}, "mean_difference": -0.0167, "mean_absolute_difference_as_percent_of_the_mean_size": 0.7, "mean_absolute_difference_in_changes_between_members_as_percent_of_their_mean_size": 10.1}, "r²SCAN-D4 against ωB97M-V": {"on_each_member's_sign": {"agree": 3, "disagree": 0}, "on_each_pair's_order": {"agree": 3, "disagree": 0}, "mean_difference": -0.0533, "mean_absolute_difference_as_percent_of_the_mean_size": 1.2, "mean_absolute_difference_in_changes_between_members_as_percent_of_their_mean_size": 14.3}, "B2GP-PLYP-D3(BJ) against ωB97M-V": {"on_each_member's_sign": {"agree": 3, "disagree": 0}, "on_each_pair's_order": {"agree": 3, "disagree": 0}, "mean_difference": -0.177, "mean_absolute_difference_as_percent_of_the_mean_size": 2.0, "mean_absolute_difference_in_changes_between_members_as_percent_of_their_mean_size": 14.9}, "CCSD(T) against ωB97M-V": {"on_each_member's_sign": {"agree": 3, "disagree": 0}, "on_each_pair's_order": {"agree": 3, "disagree": 0}, "mean_difference": -0.0567, "mean_absolute_difference_as_percent_of_the_mean_size": 0.7, "mean_absolute_difference_in_changes_between_members_as_percent_of_their_mean_size": 9.5}}}, {"quantity": "the adiabatic electron affinity, in eV", "methods_and_checks": ["Single points in PySCF, in a triple-zeta basis with diffuse functions (quadruple zeta for CCSD(T)), on ωB97X-D3(BJ) structures, with a shared spin–orbit shift and, unless the value is vertical, zero-point energy. A member may never have been made. Each ion has the lowest form that any start reached. Other isomers weren't searched for, and may lie lower. The check that follows covers only the members that are marked as within it. On 36 measured adiabatic electron affinities of transition metals' compounds (mostly oxides and carbonyls, with only two halides), ωB97M-V is off by a mean of 0.20 eV (9.8%), which passes the limit of 12% that was set beforehand, as do its trends."], "members": [{"member": "WCl", "note": "The spin–orbit shift, which is only rough for a transition metal's ions, is 0.25 eV for this value.", "ωB97M-V": 1.68, "PBE0-D3(BJ)": 1.35, "r²SCAN-D4": 1.28, "B2GP-PLYP-D3(BJ)": 1.55, "CCSD(T)": 1.67}, {"member": "WOCl", "note": "The methods disagree on the spin of WOCl⁻: the singlet is lower in r²SCAN-D4, by up to 0.07 eV. The relaxed WOCl⁻ is taken as the triplet in every method.", "ωB97M-V": 1.97, "PBE0-D3(BJ)": 1.65, "r²SCAN-D4": 1.5, "B2GP-PLYP-D3(BJ)": 1.86, "CCSD(T)": 1.89}, {"member": "WO2Cl", "ωB97M-V": 2.63, "PBE0-D3(BJ)": 2.44, "r²SCAN-D4": 2.35, "B2GP-PLYP-D3(BJ)": 2.52, "CCSD(T)": 2.62}], "agreement": {"margin": 0.05, "all methods": {"on_each_member's_sign": {"agree": 3, "disagree": 0}, "on_each_pair's_order": {"agree": 3, "disagree": 0}}, "PBE0-D3(BJ) against ωB97M-V": {"on_each_member's_sign": {"agree": 3, "disagree": 0}, "on_each_pair's_order": {"agree": 3, "disagree": 0}, "mean_difference": -0.28, "mean_absolute_difference_as_percent_of_the_mean_size": 13.4, "mean_absolute_difference_in_changes_between_members_as_percent_of_their_mean_size": 14.7}, "r²SCAN-D4 against ωB97M-V": {"on_each_member's_sign": {"agree": 3, "disagree": 0}, "on_each_pair's_order": {"agree": 3, "disagree": 0}, "mean_difference": -0.383, "mean_absolute_difference_as_percent_of_the_mean_size": 18.3, "mean_absolute_difference_in_changes_between_members_as_percent_of_their_mean_size": 20.0}, "B2GP-PLYP-D3(BJ) against ωB97M-V": {"on_each_member's_sign": {"agree": 3, "disagree": 0}, "on_each_pair's_order": {"agree": 3, "disagree": 0}, "mean_difference": -0.117, "mean_absolute_difference_as_percent_of_the_mean_size": 5.6, "mean_absolute_difference_in_changes_between_members_as_percent_of_their_mean_size": 2.1}, "CCSD(T) against ωB97M-V": {"on_each_member's_sign": {"agree": 3, "disagree": 0}, "on_each_pair's_order": {"agree": 3, "disagree": 0}, "mean_difference": -0.0333, "mean_absolute_difference_as_percent_of_the_mean_size": 1.6, "mean_absolute_difference_in_changes_between_members_as_percent_of_their_mean_size": 7.4}}}, {"quantity": "the peak of the total cross section for ionisation by electrons, in Å²", "methods_and_checks": ["The binary-encounter-Bethe (BEB) model, on PySCF's Hartree–Fock orbitals with its threshold moved to DFT's ionisation energy, or on G₀W₀'s levels from ωB97X-D3(BJ). Both have core potentials beyond Ne. On 1 measured peak cross section of a transition metal's compound, BEB on Hartree–Fock's levels is off by 0.30 Å² (2.0%), but that is too few to judge."], "members": [{"member": "WCl", "BEB on Hartree–Fock's levels": 9.63, "BEB on G₀W₀'s levels": 10.7}, {"member": "WOCl", "BEB on Hartree–Fock's levels": 8.75, "BEB on G₀W₀'s levels": 10.1}, {"member": "WO2Cl", "BEB on Hartree–Fock's levels": 9.06, "BEB on G₀W₀'s levels": 10.6}], "agreement": {"BEB on G₀W₀'s levels against BEB on Hartree–Fock's levels": {"on_each_member's_sign": {"agree": 3, "disagree": 0}, "on_each_pair's_order": {"agree": 3, "disagree": 0}, "mean_difference": 1.32, "mean_absolute_difference_as_percent_of_the_mean_size": 14.4, "mean_absolute_difference_in_changes_between_members_as_percent_of_their_mean_size": 53.4}}}, {"quantity": "the mean static electronic polarisability, in Å³", "methods_and_checks": ["ωB97M-V without its VV10 term, in PySCF, with all electrons in x2c-TZVPPall and diffuse functions. The polarisability is the electronic part alone, from the dipole in small static fields. The check that follows covers only the members that are marked as within it. On 16 measured polarisabilities (of hydrides, halides, three metallocenes and OsO4), ωB97M-V is off by a mean of 0.31 Å³ (3.6%), which passes the limit of 6% that was set beforehand, as do its trends."], "members": [{"member": "WCl", "ωB97M-V": 10.5}, {"member": "WOCl", "ωB97M-V": 8.92}, {"member": "WO2Cl", "ωB97M-V": 8.52}]}]}